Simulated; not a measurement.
{"formula": "Ba5PdAu2N", "space_group": "Cmc2_1", "property": "orbital make-up of the electronic states", "method": {"name": "r²SCAN, with Löwdin's projections of the states", "program": "our DFT code", "known_error": "In our tests on 61 crystals, our DFT code and VASP agreed within 0.05 eV on a centre and 1 point on a share nine times in ten, but another choice of orbitals often changes a share by 10 to 60% of itself, and typically moves a centre by 0.1 eV, or by 0.3 for an early metal's d and 0.7 for a metal's p."}, "notes": ["Our DFT code projects the states on free atoms' orbitals, made orthogonal by Löwdin's method, and our own script averages over energy, so counts and shares are approximate.", "A shell's centre is the mean energy of the middle 80% of its filled states, over all its element's atoms, and its marks are the means around their 10% and 90% points. Its count includes its share of the bonds, so a formally empty shell has one too.", "What a shell has below the lowest energy that is counted, as in the 2s bands of N, O and F, is left out, so its count can be short.", "Energies are from the Fermi level, and states are counted down to −12 eV, or −17 for Ba 5p. A shell may have gaps between its marks, so its centre is a mean and needn't be a level. Weight in a distant band can pull a mark far out, and the centre too.", "Densities of states are of both spins, and are converged to about 5%, except beside narrow peaks and in dips. Those at the Fermi level are averaged over about 0.1 eV, so beside a steep edge they take in its tail.", "The rest of the states lies in shells that aren't named, such as most elements' outer s, or in no orbital, as between the atoms. Most metals' empty p shells aren't projected on, so their neighbours' counts and shares take in part of that weight.", "The empty d shell of Ba is projected on for the shares, and not for the counts.", "The d shell of Ba is wide enough to take in part of the neighbours' states, so its weight at the Fermi level can be too high.", "These states are calculated without spin–orbit coupling, which would split Au 5d and Ba 5p."], "values": {"filled_shells": {"Ba 5p": {"electrons_per_atom": 6.0, "centre_eV": -13.99, "lower_mark_eV": -14.5, "upper_mark_eV": -13.1}, "Pd 4d": {"electrons_per_atom": 9.7, "centre_eV": -2.79, "lower_mark_eV": -3.0, "upper_mark_eV": -2.7}, "Au 5d": {"electrons_per_atom": 9.9, "centre_eV": -4.58, "lower_mark_eV": -4.7, "upper_mark_eV": -4.4}, "N 2p": {"electrons_per_atom": 4.7, "centre_eV": -1.71, "lower_mark_eV": -2.1, "upper_mark_eV": -1.2}}, "states_at_the_fermi_level_per_eV_per_atom": 0.6, "mean_states_per_eV_per_atom_in_ranges_from_the_fermi_level": {"−1.5 to 0 eV": 0.36, "−0.3 to 0 eV": 0.6, "0 to 0.3 eV": 0.5, "0 to 1.5 eV": 0.83}, "shares_at_the_fermi_level_percent": {"Ba 5d": 59, "N 2p": 3, "Pd 4d": 1, "Au 5d": 1, "the rest": 36}, "states_at_the_fermi_level_per_eV_per_atom_of_its_element": {"Ba 5d": 0.64, "Pd 4d": 0.059, "Au 5d": 0.026, "N 2p": 0.16}}, "structure": {"cell": {"a": 4.645, "b": 19.05, "c": 13.78}, "sites": [["Ba", "4a", 0, 0.0144, 0], ["Ba", "4a", 0, 0.1263, 0.2261], ["Ba", "4a", 0, 0.1611, 0.6093], ["Ba", "4a", 0, 0.2241, 0.906], ["Ba", "4a", 0, 0.461, 0.2556], ["Pd", "4a", 0, 0.2953, 0.2526], ["Au", "4a", 0, 0.3562, 0.5415], ["Au", "4a", 0, 0.3958, 0.9154], ["N", "4a", 0, 0.0206, 0.6683]], "relaxed_in": "r²SCAN", "starting_structure": "a calculated one from the Alexandria database"}, "ground_state": {"method": "r²SCAN", "program": "our DFT code", "energy_above_hull_meV_per_atom": 64, "magnetic_order": "none"}, "notes_on_the_results": {"notes": ["Within 1.5 eV of the Fermi level the density of states, per eV and atom and averaged over about 0.1 eV, is highest (1.23) at +1.30 eV. Within 1.5 eV of the Fermi level it is lowest (0.057) at −0.90 eV."]}, "run_times": {"this_property": ["Our DFT code, r²SCAN single point with density of states, 2 runs (18 atoms, 192 k-points, 1,125-point k-mesh for the density of states): 2.8 to 3.3 min each on 16 vCPUs (AMD EPYC).", "Of these, the runs added for the analysis of the shells (methods run: r²SCAN) used 53 vCPU-minutes.", "Of these, the runs added for the analysis of the Fermi level (methods run: r²SCAN) used 45 vCPU-minutes.", "A calculation may also rest on runs that weren't added for it."]}}